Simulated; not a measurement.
{"formula": "MgPtAl3", "space_group": "P2_1/m", "property": "orbital make-up of the electronic states", "method": {"name": "r²SCAN, with Löwdin's projections of the states", "program": "our DFT code", "known_error": "In our tests on 61 crystals, our DFT code and VASP agreed within 0.05 eV on a centre and 1 point on a share nine times in ten, but another choice of orbitals often changes a share by 10 to 60% of itself, and typically moves a centre by 0.1 eV, or by 0.3 for an early metal's d and 0.7 for a metal's p."}, "notes": ["Our DFT code projects the states on free atoms' orbitals, made orthogonal by Löwdin's method, and our own script averages over energy, so counts and shares are approximate.", "A shell's centre is the mean energy of the middle 80% of its filled states, over all its element's atoms, and its marks are the means around their 10% and 90% points. Its count includes its share of the bonds, so a formally empty shell has one too.", "Energies are from the Fermi level, and states are counted down to −12 eV, or −17 for Al 3p. A shell may have gaps between its marks, so its centre is a mean and needn't be a level. Weight in a distant band can pull a mark far out, and the centre too.", "Densities of states are of both spins, and are converged to about 5%, except beside narrow peaks and in dips. Those at the Fermi level are averaged over about 0.1 eV, so beside a steep edge they take in its tail.", "The rest of the states lies in shells that aren't named, such as most elements' outer s, or in no orbital, as between the atoms. Most metals' empty p shells aren't projected on, so their neighbours' counts and shares take in part of that weight.", "These states are calculated without spin–orbit coupling, which would split Pt 5d."], "structure": {"cell": {"a": 6.363, "b": 3.815, "c": 7.645, "beta": 107.76}, "sites": [["Mg", "2e", 0.1717, 0.25, 0.1725], ["Pt", "2e", 0.4945, 0.25, 0.7508], ["Al", "2e", 0.0843, 0.25, 0.6404], ["Al", "2e", 0.6493, 0.25, 0.4789], ["Al", "2e", 0.6661, 0.25, 0.0967]], "relaxed_in": "r²SCAN", "starting_structure": "a calculated one from the Alexandria database"}, "values": {"filled_shells": {"Pt 5d": {"electrons_per_atom": 9.1, "centre_eV": -4.65, "lower_mark_eV": -6.1, "upper_mark_eV": -2.7}, "Al 3p": {"electrons_per_atom": 2.4, "centre_eV": -3.84, "lower_mark_eV": -8.0, "upper_mark_eV": -0.7}}, "states_at_the_fermi_level_per_eV_per_atom": 0.37, "mean_states_per_eV_per_atom_in_ranges_from_the_fermi_level": {"−1.5 to 0 eV": 0.35, "−0.3 to 0 eV": 0.36, "0 to 0.3 eV": 0.32, "0 to 1.5 eV": 0.28}, "shares_at_the_fermi_level_percent": {"Al 3p": 61, "Pt 5d": 10, "the rest": 29}, "states_at_the_fermi_level_per_eV_per_atom_of_its_element": {"Pt 5d": 0.18, "Al 3p": 0.37}}, "ground_state": {"method": "r²SCAN", "program": "our DFT code", "energy_above_hull_meV_per_atom": 66, "magnetic_order": "none"}, "notes_on_the_results": {"notes": ["Within 1.5 eV of the Fermi level the density of states, per eV and atom and averaged over about 0.1 eV, is highest (0.39) at the lower end of that range. Within 1.5 eV of the Fermi level it is lowest (0.23) at +0.70 eV."]}, "run_times": {"this_property": ["Our DFT code, r²SCAN single point with density of states (10 atoms, 270 k-points, 1,683-point k-mesh for the density of states): 22 s on 16 vCPUs (AMD EPYC)."]}}